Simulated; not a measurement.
{"formula": "Sr3YMn2O8", "space_group": "Amm2", "property": "band gap", "method": {"name": "HSE06, without phonons or spin–orbit coupling", "program": "dft", "known_error": "In our tests HSE06 and r²SCAN disagreed on which magnets are half-metals, as on Co₂MnSi and Co₂FeSi, and we have no test of one spin's gap against measurement."}, "notes": ["HSE06 exaggerates a metal's splitting of the spins, and can make a half-metal of one that really has no such gap, or no moments.", "The calculation keeps the crystal's symmetry, so it could miss a gap that needs orbitals or charges to order, or atoms to pair.", "The remaining notes are on the crystal's structure and ground state.", "r²SCAN+U can choose the wrong magnetic order, or give one to a crystal that really has none."], "caution": "The crystal's structure or ground state is in some doubt; see the notes after the results.", "values": {"band_gap_eV": 0.0, "gap_of_one_spin_eV": 4.24, "sizes_of_the_largest_moments_within_atomic_spheres_μB": {"Mn": 3.08}}, "structure": {"cell": {"a": 5.442, "b": 5.436, "c": 12.146}, "sites": [["Sr", "2a", 0, 0, 0], ["Sr", "2a", 0, 0, 0.2875], ["Sr", "2b", 0.5, 0, 0.4967], ["Y", "2b", 0.5, 0, 0.7766], ["Mn", "2a", 0, 0, 0.6428], ["Mn", "2b", 0.5, 0, 0.1421], ["O", "2a", 0, 0, 0.4859], ["O", "2a", 0, 0, 0.8031], ["O", "2b", 0.5, 0, 0.3002], ["O", "2b", 0.5, 0, 0.9659], ["O", "8f", 0.2589, 0.2429, 0.6481]], "relaxed_in": "r²SCAN+U (U = 1.7 eV on Mn)", "starting_structure": "a guess, made by putting other elements into another crystal's structure, and relaxing or resizing it with learned potentials"}, "ground_state": {"method": "r²SCAN+U", "program": "dft", "energy_above_hull_meV_per_atom": 26, "band_gap_eV": 0.0, "magnetic_order": "ferromagnetic", "kind_of_order_is_decided_in_this_method": false}, "notes_on_the_results": {"notes": ["It is a half-metal in HSE06: the minority spin has a gap of 4.24 eV, with the Fermi level about 2.5 eV above the gap's lower edge.", "In r²SCAN+U it is a half-metal too.", "The remaining notes are on the crystal's structure and ground state.", "The magnetic order is undecided, since the lowest states are too close to rank with confidence.", "The crystal comes out as a metal with its U, which suits insulators: a U favours moments, and an order of charges or orbitals that would open a gap can be missed."]}, "run_times": {"this_property": ["HSE06 single point with band energies, 2 runs (14 atoms, 90 k-points, bands at 7 k-points, spin-polarised): 73 to 78 s each on 16 vCPUs (AMD EPYC).", "PBEsol+U single point, 2 runs (14 atoms, 3×3×3 k-mesh, spin-polarised): 9 to 10 s each on 4 vCPUs (AMD EPYC).", "PBEsol+U search for the lowest filling of the orbitals (14 atoms, 3×3×3 k-mesh, spin-polarised, light settings): 15 s on 4 vCPUs (AMD EPYC).", "Together these used 43 vCPU-minutes."]}}